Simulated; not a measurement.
{"formula": "NaCrGe2O6", "space_group": "C2/c", "property": "Bader charges", "method": {"name": "r²SCAN+U (U = 1 eV on Cr), with Bader's analysis of the density", "program": "our DFT code", "known_error": "In our tests on over 100 crystals, our DFT code's and VASP's mean charges of an element differed by 0.01 e in the median, and by about 0.3 e at most, in perchlorates, where our DFT code's match a calculation with all the electrons."}, "notes": ["A Bader charge is not an oxidation state: in a salt it's usually smaller, and in an alloy it also counts how the atoms share the space.", "Our own script averages the atoms' charges, and gives any maximum of the density on a bond between two like atoms of a non-metal or metalloid to those atoms.", "The remaining notes are on the crystal's structure and ground state.", "In our tests on oxides, the gap in r²SCAN with a U missed measured ones by 0.5 eV on average, and was about as often too wide as too narrow.", "r²SCAN+U can choose the wrong magnetic order, or give one to a crystal that really has none."], "caution": "The crystal's structure or ground state is in some doubt; see the notes after the results.", "values": {"mean_charges_e": {"Na": 0.89, "Cr": 1.93, "Ge": 2.5, "O": -1.3}, "mean_basin_volumes_Å3": {"Na": 8.0, "Cr": 7.9, "Ge": 7.5, "O": 13.9}}, "structure": {"cell": {"a": 9.94, "b": 8.828, "c": 5.461, "beta": 107.35}, "sites": [["Na", "4e", 0, 0.1955, 0.25], ["Cr", "4e", 0, 0.588, 0.25], ["Ge", "8f", 0.2097, 0.0967, 0.772], ["O", "8f", 0.1055, 0.4176, 0.1285], ["O", "8f", 0.1369, 0.0167, 0.9975], ["O", "8f", 0.1394, 0.2739, 0.6849]], "relaxed_in": "r²SCAN+U (U = 1 eV on Cr)", "starting_structure": "a measured one from the Crystallography Open Database"}, "ground_state": {"method": "r²SCAN+U", "program": "our DFT code", "energy_above_hull_meV_per_atom": 0, "magnetic_order": "ferromagnetic", "kind_of_order_is_decided_in_this_method": false}, "notes_on_the_results": {"notes": ["The remaining notes are on the crystal's structure and ground state.", "The magnetic order is undecided, since the lowest states are too close to rank with confidence.", "The gap depends on the order: in r²SCAN+U and on the same k-points, another state, with opposed spins and no net moment, has a gap that is 0.12 eV wider."]}, "run_times": {"this_property": ["Our DFT code, r²SCAN+U single point with Bader charges (20 atoms, 240 k-points, spin-polarised): 39 s on 16 vCPUs (AMD EPYC)."]}}